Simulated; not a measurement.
{"material": "amorphous SiO₂/largely crystalline HfO₂ with an oxide layer of 75% Th and 25% Mo", "family": "dipole layers between amorphous silica and largely crystalline hafnia", "design": {"dopant": "Mo", "codopant": "Th", "share": 75}, "added_cations_1e14_per_cm2": {"Mo": 1.81, "Th": 5.44}, "method": "Learned potentials made this structure. NEP89 quenched the two films, and PET-MAD relaxed them, and then, with every mass set to 25 u, melted the middle of the stack at 5000 K, held it at 3200 K for 4.5 ps, cooled it to 1400 K in 9 ps and then to 100 K, and relaxed it. r²SCAN at 500 eV (PAW, Γ point, dipole correction) then relaxed it for up to 12 steps, towards 0.12 eV/Å. Atoms tagged 0 stayed where the potentials put them, and those tagged 2 moved as one body. The undoped stacks' and crystalline oxides' values were calculated beforehand in the DFT code, with the same PAW files. A threshold shift is the vacuum step of a blank, which is the same stack with a layer of HfO₂, less this stack's.", "check_against_measurements": "This method missed its check: for six elements, differences between mean shifts were 0.32 V off, where 0.25 was allowed and predicting no change gives 0.44. That supports a large change's direction, and not its size. The other quantities are unchecked. No measured shift was compared for Mo. No measured shift was compared for Th.", "limits": "There is no silicon channel, gate metal or fixed charge, and the layer was put at the interface by hand. The potentials have no explicit long-range electrostatics. PET-MAD's energies favour large dipoles more than r²SCAN's do, so it probably exaggerates differences between layers. The slab's free faces can set its gap. The melt's height is fixed by an assumed volume for each oxide, which the added thickness mostly repeats.", "note": "This is one small glass. Its step scatters from glass to glass by 0.6 to 1.2 V, depending on the layer, so only the mean of many is a prediction. A state's shares are as the DFT code divides it among the atoms, and another division would give other shares.", "zero_of_the_shifts": "The blank only adds HfO₂ to HfO₂, which should shift nothing, yet its vacuum step lies 0.26 ± 0.05 V from that of the stack with no layer, for an unknown cause. So the zero of these shifts is unsure by about that much, and those from the blank were mostly more negative than the measured ones.", "threshold_shift_of_all_cells_V": {"mean": -0.302, "standard_error": 0.068, "cells": 125, "mean_from_the_stack_with_no_layer": -0.033}, "r2SCAN": {"vacuum_step_hafnia_less_silica_eV": -1.737, "slab_gap_eV": 2.746, "highest_filled_state_shares": {"Si": 0.03, "O": 0.95, "Hf": 0.0, "Th": 0.02, "Mo": 0.0}, "lowest_empty_state_shares": {"Si": 0.0, "O": 0.38, "Hf": 0.03, "Th": 0.04, "Mo": 0.55}, "threshold_shift_V": 0.111, "largest_force_left_eV_per_angstrom": 0.189, "dopants": {"Mo": {"effective_coordination_number": 4.06, "oxygen_bond_angstrom": 1.8, "share_of_its_oxygens_on_Si": 0.11, "share_of_its_oxygens_on_Hf": 0.33}, "Th": {"effective_coordination_number": 4.69, "oxygen_bond_angstrom": 2.292, "share_of_its_oxygens_on_Si": 0.58, "share_of_its_oxygens_on_Hf": 0.23}}, "Si_O_Si_bridges": 39, "oxygens_on_one_Si": 18, "O_O_bonds": 0}, "structure_from_the_learned_potentials": {"cell_angstrom": [10.5, 10.5, 30.0], "elements": "Si Si O O Si O O Si O Si Si Si O O O O Si Si O O O O Si O O O O O Si O Si O O O O O Si O Si O Si O O O O O O O O O Si O Si Si Si Si O Si O O O O O Si Si O O O O O O Si O O O O O O Hf O O O O O Hf O O Hf O Hf O O Hf O O O Hf Hf O Hf Hf O O Hf O O O O Hf Hf O Hf Hf Hf O O O O Hf O O O O O O O Hf O Hf Hf O O Hf O O O O Hf Hf Hf O Hf O O O O Th O O O O Mo O Mo Th O O O O Th O O O Th O O O Th O Th", "tags": "10011110111001011101001010100101101010011100011111101000111000010011101011221221211222222111112112122221121222212121111222111111212221212121112211111111111111111111111111", "positions_angstrom": [[4.08, 1.986, 17.42], [10.06, 7.42, 6.299], [2.42, 7.739, 7.438], [1.451, 7.625, 11.491], [8.225, 0.433, 14.824], [0.614, 3.47, 9.423], [5.789, 9.594, 11.855], [6.4, 3.985, 6.846], [4.96, 1.351, 10.618], [1.804, 0.539, 11.972], [8.304, 1.913, 12.085], [7.18, 6.887, 5.993], [9.618, 8.591, 7.351], [3.259, 10.257, 11.91], [2.889, 2.609, 8.362], [0.616, 9.308, 9.624], [6.95, 4.663, 13.101], [7.427, 4.606, 9.6], [6.654, 5.325, 5.903], [0.395, 4.72, 11.802], [2.307, 5.9, 5.642], [6.117, 7.909, 5.262], [4.192, 4.587, 11.565], [0.992, 3.598, 6.836], [4.243, 4.113, 9.992], [8.722, 7.001, 5.433], [6.826, 6.071, 9.945], [6.251, 1.048, 8.41], [8.091, 9.01, 7.716], [3.626, 3.591, 12.677], [3.432, 8.661, 8.288], [9.69, 2.4, 11.417], [7.527, 1.081, 10.901], [0.709, 1.144, 8.283], [6.64, 3.27, 10.09], [4.889, 4.062, 7.415], [10.203, 3.771, 10.704], [2.571, 5.163, 8.116], [4.986, 8.916, 5.887], [3.589, 8.086, 9.849], [1.503, 0.1, 9.16], [9.174, 9.594, 15.217], [0.806, 8.001, 5.395], [0.138, 6.085, 7.06], [6.625, 2.439, 6.265], [4.351, 3.19, 16.345], [6.647, 4.575, 14.694], [8.102, 5.791, 12.742], [5.658, 5.072, 12.17], [8.923, 4.615, 10.174], [3.105, 7.426, 11.313], [2.778, 10.134, 8.281], [0.343, 8.786, 11.124], [1.266, 2.675, 8.171], [3.678, 4.028, 8.482], [6.469, 0.862, 6.785], [3.192, 5.838, 11.338], [4.773, 0.386, 11.876], [0.599, 9.962, 12.189], [7.447, 4.266, 8.045], [7.717, 10.283, 6.729], [4.834, 8.659, 7.494], [3.55, 8.438, 5.201], [6.377, 1.692, 9.907], [1.484, 5.181, 6.89], [7.299, 7.582, 7.479], [1.599, 1.734, 12.964], [7.807, 9.163, 9.315], [8.526, 0.864, 13.302], [5.354, 0.035, 5.86], [9.443, 8.042, 11.484], [2.321, 7.546, 5.823], [2.524, 9.632, 19.018], [2.55, 0.834, 21.064], [3.75, 4.31, 24.748], [6.195, 7.804, 24.796], [5.062, 0.944, 20.619], [6.515, 6.052, 22.984], [7.632, 0.804, 23.264], [3.156, 0.92, 16.668], [3.794, 6.049, 22.788], [8.53, 1.614, 15.872], [3.246, 6.652, 18.821], [9.049, 9.552, 22.787], [7.632, 4.303, 23.27], [9.003, 7.804, 24.744], [3.749, 0.805, 24.739], [2.383, 7.801, 23.265], [6.19, 0.8, 24.789], [9.892, 4.998, 18.615], [7.661, 0.731, 21.124], [2.68, 10.194, 14.494], [8.906, 9.549, 20.643], [0.902, 5.08, 17.334], [8.996, 0.806, 24.74], [0.29, 6.242, 19.871], [10.098, 2.388, 16.845], [10.297, 6.052, 24.373], [8.974, 6.939, 15.298], [2.383, 4.303, 23.27], [5.048, 9.55, 24.367], [6.514, 2.554, 22.981], [1.269, 9.553, 22.986], [7.172, 6.026, 20.508], [0.23, 9.174, 19.884], [6.194, 4.299, 24.799], [2.681, 4.261, 21.102], [9.042, 2.557, 22.787], [5.046, 6.051, 24.375], [2.38, 0.804, 23.268], [3.793, 2.56, 22.789], [3.828, 5.919, 20.653], [7.635, 7.802, 23.269], [1.104, 0.557, 19.588], [1.264, 6.052, 22.978], [1.176, 7.6, 14.791], [0.411, 0.713, 17.729], [7.896, 7.812, 21.132], [8.772, 2.478, 20.584], [9.001, 4.31, 24.745], [3.796, 9.55, 22.783], [1.263, 2.553, 22.978], [2.78, 7.837, 21.078], [6.798, 8.064, 16.803], [3.375, 2.43, 18.83], [10.198, 3.087, 19.173], [6.528, 0.578, 19.189], [3.926, 8.507, 16.431], [10.296, 9.551, 24.374], [1.481, 7.654, 19.321], [0.945, 7.8, 24.795], [0.939, 0.804, 24.797], [5.045, 2.552, 24.374], [10.107, 0.899, 20.785], [0.944, 4.3, 24.796], [7.508, 2.386, 19.068], [3.752, 7.803, 24.738], [4.927, 7.56, 17.926], [10.294, 2.553, 24.372], [3.872, 9.736, 20.582], [5.464, 6.958, 20.079], [4.058, 2.771, 20.694], [6.519, 9.551, 22.976], [9.042, 6.054, 22.787], [8.03, 9.843, 18.927], [3.939, 7.845, 12.62], [1.736, 9.659, 16.315], [6.804, 7.836, 13.951], [5.597, 1.455, 17.636], [7.946, 4.257, 21.171], [1.794, 1.017, 10.438], [7.793, 8.227, 15.37], [1.162, 7.654, 17.329], [1.521, 6.142, 15.921], [10.29, 6.298, 13.1], [3.172, 5.819, 15.78], [0.742, 5.051, 14.691], [6.806, 10.161, 15.032], [5.208, 9.334, 19.112], [4.647, 9.189, 14.24], [8.066, 5.806, 18.83], [4.859, 0.982, 13.395], [5.232, 4.388, 20.516], [6.618, 4.007, 16.808], [8.93, 4.07, 16.966], [5.626, 5.768, 17.45], [7.501, 3.18, 12.682], [7.144, 7.941, 11.006], [1.041, 2.438, 15.633], [3.023, 2.382, 14.442]]}, "structure_after_r2SCAN": {"cell_angstrom": [10.5, 10.5, 30.0], "elements": "Si Si O O Si O O Si O Si Si Si O O O O Si Si O O O O Si O O O O O Si O Si O O O O O Si O Si O Si O O O O O O O O O Si O Si Si Si Si O Si O O O O O Si Si O O O O O O Si O O O O O O Hf O O O O O Hf O O Hf O Hf O O Hf O O O Hf Hf O Hf Hf O O Hf O O O O Hf Hf O Hf Hf Hf O O O O Hf O O O O O O O Hf O Hf Hf O O Hf O O O O Hf Hf Hf O Hf O O O O Th O O O O Mo O Mo Th O O O O Th O O O Th O O O Th O Th", "tags": "10011110111001011101001010100101101010011100011111101000111000010011101011221221211222222111112112122221121222212121111222111111212221212121112211111111111111111111111111", "positions_angstrom": [[4.03, 1.694, 17.283], [10.06, 7.42, 6.299], [2.42, 7.739, 7.438], [1.612, 7.597, 11.503], [8.365, 0.325, 14.715], [0.603, 3.47, 9.389], [5.933, 9.749, 11.96], [6.4, 3.985, 6.846], [5.062, 1.417, 10.701], [1.893, 0.424, 12.003], [8.378, 1.774, 12.016], [7.18, 6.887, 5.993], [9.618, 8.591, 7.351], [3.366, 10.214, 11.823], [2.889, 2.609, 8.362], [0.656, 9.27, 9.644], [6.98, 4.382, 13.143], [7.462, 4.622, 9.607], [6.654, 5.325, 5.903], [0.545, 4.638, 11.736], [2.307, 5.9, 5.642], [6.117, 7.909, 5.262], [4.278, 4.542, 11.51], [0.992, 3.598, 6.836], [4.335, 4.089, 9.944], [8.722, 7.001, 5.433], [6.863, 6.078, 10.001], [6.251, 1.048, 8.41], [8.091, 9.01, 7.716], [3.589, 3.546, 12.545], [3.432, 8.661, 8.288], [9.742, 2.396, 11.436], [7.661, 1.014, 10.763], [0.709, 1.144, 8.283], [6.739, 3.256, 10.106], [4.889, 4.062, 7.415], [10.228, 3.75, 10.684], [2.571, 5.163, 8.116], [4.986, 8.916, 5.887], [3.659, 8.071, 9.807], [1.501, 0.099, 9.179], [9.384, 9.543, 15.148], [0.806, 8.001, 5.395], [0.138, 6.085, 7.06], [6.625, 2.439, 6.265], [4.298, 3.087, 16.476], [6.568, 4.246, 14.704], [8.25, 5.387, 12.918], [5.743, 4.895, 12.191], [8.965, 4.629, 10.182], [3.257, 7.401, 11.271], [2.778, 10.134, 8.281], [0.431, 8.683, 11.135], [1.266, 2.675, 8.171], [3.678, 4.028, 8.482], [6.469, 0.862, 6.785], [3.313, 5.812, 11.291], [4.82, 0.464, 11.96], [0.668, 9.864, 12.2], [7.447, 4.266, 8.045], [7.717, 10.283, 6.729], [4.834, 8.659, 7.494], [3.55, 8.438, 5.201], [6.444, 1.688, 9.901], [1.484, 5.181, 6.89], [7.299, 7.582, 7.479], [1.733, 1.503, 13.134], [7.814, 9.165, 9.311], [8.686, 0.68, 13.18], [5.354, 0.035, 5.86], [9.54, 7.907, 11.496], [2.321, 7.546, 5.823], [2.841, 9.507, 18.87], [2.77, 0.651, 20.978], [4.025, 4.184, 24.586], [6.47, 7.678, 24.634], [5.27, 0.789, 20.467], [6.79, 5.926, 22.822], [7.907, 0.678, 23.102], [3.259, 0.729, 16.248], [4.069, 5.923, 22.626], [8.521, 1.528, 15.763], [3.587, 6.52, 18.694], [9.324, 9.426, 22.625], [7.908, 4.178, 23.108], [9.278, 7.679, 24.583], [4.024, 0.679, 24.577], [2.659, 7.676, 23.104], [6.466, 0.674, 24.627], [10.219, 4.943, 18.33], [7.921, 0.651, 20.946], [2.683, 9.536, 14.259], [9.252, 9.504, 20.458], [1.3, 4.947, 17.111], [9.272, 0.68, 24.578], [0.675, 6.064, 19.679], [10.06, 2.204, 16.848], [10.572, 5.926, 24.211], [9.177, 6.826, 15.247], [2.659, 4.178, 23.108], [5.324, 9.424, 24.205], [6.789, 2.428, 22.82], [1.544, 9.427, 22.824], [7.727, 6.025, 20.381], [0.544, 9.041, 19.726], [6.469, 4.173, 24.637], [2.874, 4.105, 20.994], [9.318, 2.432, 22.626], [5.321, 5.925, 24.213], [2.656, 0.678, 23.106], [4.068, 2.434, 22.627], [4.16, 5.646, 20.427], [7.91, 7.676, 23.107], [1.452, 0.459, 19.339], [1.54, 5.926, 22.816], [1.22, 7.37, 14.65], [0.525, 0.506, 17.585], [8.242, 7.808, 21.016], [9.028, 2.373, 20.375], [9.276, 4.184, 24.583], [4.072, 9.424, 22.621], [1.539, 2.427, 22.816], [3.07, 7.68, 20.924], [7.036, 7.965, 16.675], [3.111, 1.867, 18.677], [10.409, 3.054, 18.985], [6.749, 0.415, 19.079], [4.218, 8.371, 16.338], [10.571, 9.426, 24.213], [1.802, 7.534, 19.173], [1.22, 7.674, 24.633], [1.215, 0.678, 24.635], [5.321, 2.427, 24.212], [10.402, 0.843, 20.522], [1.219, 4.174, 24.634], [7.846, 2.14, 18.762], [4.028, 7.677, 24.576], [5.215, 7.434, 17.754], [10.57, 2.427, 24.21], [4.12, 9.544, 20.455], [5.878, 6.566, 20.079], [4.035, 2.477, 20.483], [6.795, 9.425, 22.814], [9.318, 5.928, 22.625], [8.28, 9.706, 18.788], [4.3, 7.78, 12.435], [1.648, 9.512, 16.015], [7.08, 7.755, 13.769], [5.554, 1.258, 17.661], [8.129, 4.118, 20.967], [1.765, 0.992, 10.493], [8.012, 8.127, 15.238], [1.472, 7.527, 17.167], [1.879, 6.008, 15.729], [10.354, 6.125, 13.073], [3.554, 5.816, 15.545], [1.283, 4.826, 14.461], [6.979, 10.031, 14.942], [5.532, 9.065, 19.097], [4.803, 9.122, 14.207], [8.539, 5.948, 18.676], [4.753, 0.996, 13.498], [5.175, 3.926, 19.861], [6.67, 3.74, 16.828], [9.062, 3.988, 16.864], [5.945, 5.645, 17.345], [7.436, 2.88, 12.701], [7.142, 8.002, 11.032], [0.966, 2.363, 15.63], [2.928, 2.711, 14.438]]}, "run_times": ["melt and quench of 2 cells with the learned potential PET-MAD, 64 runs (170 atoms): 2,316 to 6,025 s each on 4 vCPUs (AMD EPYC, Intel Xeon).", "r²SCAN relaxation, 127 runs (170 atoms): 137 to 1,621 s each on 16 vCPUs (AMD EPYC, Intel Xeon).", "HSE06 single point, 4 runs (170 atoms): 528 to 2,302 s each on 16 vCPUs (AMD EPYC, Intel Xeon)."]}